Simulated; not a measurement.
{"material": "amorphous TiO₂", "defect": "C in place of O", "method": "These results are calculated by density functional theory, in the hybrid HSE06 unless a key names another functional. The film is modelled by 6 periodic cells, with no surface, which were chosen from 8 for a low energy and a wide gap. First the learned potential PET-MAD-S 1.6 quenched them from the melt at about 50 K/ps, with springs to keep hot anions from pairing. r²SCAN then aged each by keeping whichever of over 100 local disturbances lowered it, and r²SCAN+rVV10 relaxed it to zero stress. Plain r²SCAN then relaxed its atoms once more. Each site is a random O atom of a cell. The film only relaxes about the defect, and isn't melted or annealed with it, so an impurity that was there during growth may be bonded otherwise. Our plane-wave PAW DFT code relaxed each charge at fixed volume and spin, first in r²SCAN (500 eV) from distorted starts and from the neighbouring charges' structures, and then in HSE06 (450 eV) from the best of those, at Γ. Spin–orbit coupling and zero-point motion are left out. Charged cells have Kumagai and Oba's correction, and vertical levels that of Gake et al., both in our own code, with the film's dielectric constants from perturbation theory in r²SCAN, at Γ in one to three of its cells.", "known_error": "In our tests, mostly on vacancies, H and main-group guests in oxides and nitrides, a site's thermodynamic level in HSE06 moved by 0.05 eV in VASP at the same structures (root mean square), by 0.2 in a cell four times as large, and by 0.2 with 60% more starts, which moved a mean of six sites by 0.1. Most hardly moved, and a few by 1 eV or more. Those starts moved HSE06's vertical levels by 0.4 eV, and formation energies in both HSE06 and r²SCAN by 0.2, apart from two sites in Si₃N₄. Where we compared them, HSE06's gaps of such cells lay from about 1.5 eV under measured ones (SiO₂ and AlN) to about 1 over (Nb₂O₅), so whether a level near an edge is in a real film's gap isn't settled.", "check_against_measurements": "In HSE06, eleven vertical levels in amorphous oxides were 0.9 eV from measured absorption, photoemission and detrapping energies (root mean square), which misses our bar of 0.6, though an absorption also has the attraction that these leave out. The error in a change was 1.2 eV, against 2.1 for predicting none. HSE06's thermodynamic levels in two silicate glasses failed against redox potentials in melts: under 80% of pairs were in order, and changes were worse than predicting none. A melt compensates each charge and these cells don't, and the errors follow the defect's charge, by about 1 eV for each unit.", "definitions": "A level is the Fermi level at which two relaxed charges are equal in energy, whatever barrier lies between them. A vertical level keeps the atoms of its first charge, and has no attraction between electron and hole. Each method's edges are its own highest filled and lowest empty levels of the same cell with nothing added. They can be tail states, and they and the film's own traps can lie on the miscoordinated atoms that a fast quench leaves. U is the level at which a charge gains an electron less that at which it loses one. It is given only at sites where every carrier is on or beside the defect, so its mean needn't be the difference of the mean levels. A carrier counts as spread if under about half of it lies in a sphere of 15 atoms' volume. So small a cell can't hold a shallow, hydrogen-like state. A state with no unpaired electron is spin-restricted. Each method has its own state of each charge, which is the lowest that it found, except that one with a spread carrier has to be 0.7 eV lower to count, and one with a carrier trapped elsewhere 0.5 eV. Charges that weren't tried can be lower, as the film itself can trap further carriers. A bond is any contact within 0.45 Å of the covalent radii's sum that no third atom bridges at over 80°. Formation energies have the Fermi level at the method's own valence edge, and exchange atoms with graphite and O₂ molecules. They leave out what the glass itself gained, where undoing the defect shows a gain. An atom's spin or share is that in its Voronoi cell.", "charges_tried": ["+2", "+1", "0", "−1", "−2"], "site": "4 of 6", "place_angstrom": [0.97, 5.72, 5.89], "bonds_of_the_O_that_was_there_in_r2scan": "Ti at 1.79, Ti at 1.92, Ti at 2.18 Å", "the_host_cells_atoms_by_number_of_bonds_in_r2scan": {"O": {"2": 16, "3": 46, "4": 10}, "Ti": {"4": 2, "5": 7, "6": 22, "7": 5}}, "structure_before_relaxing_made_from_the_r2scan_host": {"lattice_angstrom": [[10.589, 0.21, 0.247], [0.209, 10.843, 0.093], [0.248, 0.098, 10.787]], "positions_angstrom": {"O1": [4.36, 4.48, 0.69], "O2": [4.4, 3.55, 3.91], "O3": [6.6, 5.68, 9.8], "O4": [8.26, 1.69, 6.59], "O5": [0.23, 1.23, 9.55], "O6": [7.53, 3.65, 0.26], "O7": [5.27, 7.75, 9.95], "O8": [6.3, 8.4, 4.4], "O9": [2.71, 1.0, 9.96], "O10": [9.65, 1.86, 1.42], "O11": [5.15, 6.38, 3.42], "O12": [9.17, 4.1, 5.79], "O13": [9.73, 1.47, 4.36], "O14": [2.16, 7.64, 7.29], "O15": [6.7, 1.44, 4.33], "O16": [5.92, 8.26, 1.43], "O17": [1.65, 4.91, 0.65], "O18": [1.21, 3.0, 5.16], "O19": [9.97, 8.36, 7.82], "O20": [5.02, 11.01, 8.32], "O21": [1.53, 2.36, 2.55], "O22": [9.52, 4.67, 0.93], "O23": [6.15, 6.33, 6.13], "O24": [5.36, 10.74, 5.59], "O25": [3.48, 8.51, 4.7], "O26": [8.58, 3.46, 3.26], "O27": [1.55, 10.95, 1.4], "O28": [8.72, 2.81, 9.04], "O29": [8.7, 8.13, 2.75], "O30": [2.65, 4.91, 3.05], "O31": [4.94, 8.17, 7.07], "O32": [1.84, 6.01, 9.26], "O33": [10.25, 10.26, 3.14], "O34": [4.23, 5.68, 8.46], "O35": [10.91, 2.48, 7.53], "O36": [5.1, 2.55, 6.89], "O37": [10.17, 9.68, 0.49], "O38": [9.34, 7.13, 9.93], "O39": [0.26, 6.91, 0.8], "O40": [6.67, 3.71, 5.25], "O41": [6.74, 1.2, 0.63], "O42": [2.88, 9.31, 10.65], "O43": [2.73, 1.71, 7.47], "O44": [11.11, 8.79, 5.41], "O45": [5.82, 2.89, 9.52], "O46": [7.45, 5.16, 7.65], "O47": [3.3, 1.69, 4.91], "O48": [8.9, 10.67, 8.82], "O49": [8.42, 9.99, 5.31], "O50": [7.3, 6.3, 1.31], "O51": [4.2, 1.84, 1.37], "O52": [4.95, 10.31, 0.23], "O53": [2.67, 10.22, 6.71], "O54": [0.58, 3.67, 9.79], "O55": [10.02, 5.3, 8.28], "O56": [1.89, 4.13, 7.5], "O57": [6.98, 10.3, 2.7], "O58": [10.8, 6.26, 3.55], "O59": [3.26, 3.32, 9.47], "O60": [7.68, 5.84, 3.73], "O61": [1.43, 8.18, 2.59], "O62": [10.82, 11.07, 6.74], "O63": [1.62, 10.93, 4.31], "O64": [6.15, 3.85, 2.23], "O65": [8.93, 6.74, 6.02], "O66": [0.88, 9.55, 8.85], "O67": [3.35, 6.85, 1.35], "O68": [7.35, 7.69, 8.48], "O69": [3.64, 5.91, 5.79], "O70": [7.95, 9.17, 10.67], "O71": [3.68, 9.83, 2.31], "Ti72": [6.67, 10.25, 0.93], "Ti73": [4.72, 7.19, 5.14], "Ti74": [4.5, 4.93, 2.55], "Ti75": [3.33, 4.97, 10.17], "Ti76": [9.33, 1.34, 7.91], "Ti77": [10.54, 7.0, 5.12], "Ti78": [0.19, 1.1, 2.45], "Ti79": [3.29, 0.39, 0.86], "Ti80": [7.06, 7.41, 10.6], "Ti81": [7.59, 5.26, 5.56], "Ti82": [10.26, 8.7, 2.05], "Ti83": [9.67, 3.01, 10.75], "Ti84": [5.87, 6.61, 8.03], "Ti85": [2.47, 3.14, 3.86], "Ti86": [4.48, 9.92, 6.96], "Ti87": [1.69, 1.22, 5.97], "Ti88": [2.62, 5.83, 7.33], "Ti89": [1.63, 6.22, 1.99], "Ti90": [8.24, 2.57, 4.84], "Ti91": [4.11, 8.37, 0.59], "Ti92": [1.15, 9.03, 7.07], "Ti93": [7.24, 4.03, 9.18], "Ti94": [2.43, 9.41, 3.56], "Ti95": [5.74, 2.72, 0.76], "Ti96": [8.95, 6.79, 8.0], "Ti97": [1.48, 10.5, 10.35], "Ti98": [6.82, 10.24, 4.49], "Ti99": [10.8, 4.31, 6.84], "Ti100": [9.6, 9.2, 9.55], "Ti101": [10.9, 5.87, 10.48], "Ti102": [1.59, 2.42, 8.87], "Ti103": [5.2, 2.29, 5.07], "Ti104": [4.44, 1.93, 8.4], "Ti105": [7.01, 7.44, 2.92], "Ti106": [10.11, 10.49, 5.02], "Ti107": [7.96, 4.62, 2.05], "C108": [0.97, 5.72, 5.89]}}, "gap_in_hse06_ev": 4.23, "gap_in_r2scan_ev": 2.96, "levels": [{"charges": "+2/+1", "above_valence_edge_in_hse06_ev": 3.47, "below_conduction_edge_in_hse06_ev": 0.76, "above_valence_edge_in_r2scan_ev": 2.59}, {"charges": "+1/0", "above_valence_edge_in_hse06_ev": 3.34, "below_conduction_edge_in_hse06_ev": 0.89, "above_valence_edge_in_r2scan_ev": 2.55}, {"charges": "0/−1", "above_valence_edge_in_hse06_ev": 3.55, "below_conduction_edge_in_hse06_ev": 0.69, "above_valence_edge_in_r2scan_ev": 2.9, "notes_on_hse06": ["Here a carrier lies mainly on the film's atoms beyond the defect's first neighbours at charge −1, in a trap that the film has anyway or that the defect made."]}, {"charges": "−1/−2", "above_valence_edge_in_hse06_ev": 3.47, "below_conduction_edge_in_hse06_ev": 0.77, "above_valence_edge_in_r2scan_ev": 2.53, "notes_on_hse06": ["Here a carrier lies mainly on the film's atoms beyond the defect's first neighbours at charge −1, in a trap that the film has anyway or that the defect made."]}, {"charges": "+2/0", "above_valence_edge_in_hse06_ev": 3.41, "below_conduction_edge_in_hse06_ev": 0.83, "above_valence_edge_in_r2scan_ev": 2.57}, {"charges": "0/−2", "above_valence_edge_in_hse06_ev": 3.51, "below_conduction_edge_in_hse06_ev": 0.73, "above_valence_edge_in_r2scan_ev": 2.72}], "vertical_levels": [{"from_charge": "+1", "to_charge": "+2", "above_valence_edge_in_hse06_ev": 2.27, "below_conduction_edge_in_hse06_ev": 1.96}, {"from_charge": "0", "to_charge": "+1", "above_valence_edge_in_hse06_ev": 1.71, "below_conduction_edge_in_hse06_ev": 2.53}, {"from_charge": "−2", "to_charge": "−1", "above_valence_edge_in_hse06_ev": 1.2, "below_conduction_edge_in_hse06_ev": 3.03}], "u_by_charge_in_hse06_ev": {"+1": -0.13}, "states_in_hse06": [{"charge": "+2", "unpaired_electrons": 0, "carriers": "on or beside the defect", "lowest_of_the_charges_tried_at_fermi_levels": "below 3.41 eV", "formation_energy_in_r2scan_ev": 1.21, "correction_included_in_hse06_ev": 0.14, "bonds_of_the_added_C": "O at 1.23, Ti at 2.05, Ti at 2.19 Å", "new_bonds_between_anions": ["O58–C108 at 1.23 Å"], "other_minima": [{"uncorrected_energy_over_this_in_hse06_ev": 0.08, "unpaired_electrons": 0}], "unpaired_electrons_tried_in_either_method": [0, 2], "starts": {"HSE06": 2, "r²SCAN": 19}, "largest_force_ev_per_angstrom": 0.013, "relaxed_positions_of_atoms_that_moved_over_0.15_angstrom": {"O14": [1.91, 7.56, 7.19], "O18": [1.16, 2.85, 5.07], "O19": [9.85, 8.47, 7.82], "O23": [6.0, 6.26, 6.21], "O29": [8.91, 8.02, 3.08], "O38": [9.55, 7.04, 9.9], "O39": [0.26, 6.82, 0.99], "O44": [10.94, 8.85, 5.43], "O50": [7.45, 6.38, 1.37], "O54": [0.52, 3.74, 9.66], "O55": [10.09, 5.41, 7.89], "O56": [1.9, 4.45, 7.05], "O58": [10.84, 6.14, 3.91], "O61": [1.38, 8.09, 2.71], "O65": [8.58, 6.9, 6.12], "O69": [3.5, 6.08, 5.73], "Ti77": [9.73, 7.55, 4.87], "Ti81": [7.48, 5.23, 5.67], "Ti88": [2.74, 5.95, 7.45], "Ti89": [1.81, 6.22, 1.97], "Ti99": [10.8, 4.29, 6.64], "Ti106": [10.11, 10.64, 5.01], "C108": [0.25, 5.64, 4.86]}}, {"charge": "+1", "unpaired_electrons": 1, "carriers": "on or beside the defect", "formation_energy_in_r2scan_ev": 3.81, "correction_included_in_hse06_ev": 0.05, "bonds_of_the_added_C": "O at 1.28, Ti at 1.99, Ti at 2.02 Å", "new_bonds_between_anions": ["O58–C108 at 1.28 Å"], "atoms_with_most_spin": [{"atom": "C108", "spin": 0.39}, {"atom": "Ti99", "spin": 0.33, "from_the_added_atom_angstrom": 2.0, "bonds": "O at 1.86, O at 1.97, O at 1.98, C at 1.99, O at 2.03, O at 2.07 Å"}, {"atom": "O58", "spin": 0.12, "from_the_added_atom_angstrom": 1.3, "bonds": "C at 1.28, Ti at 2.02, Ti at 2.12 Å"}], "other_minima": [{"uncorrected_energy_over_this_in_hse06_ev": 0.46, "unpaired_electrons": 1}], "unpaired_electrons_tried_in_either_method": [1, 3], "starts": {"HSE06": 3, "r²SCAN": 22}, "largest_force_ev_per_angstrom": 0.042, "relaxed_positions_of_atoms_that_moved_over_0.15_angstrom": {"O5": [0.4, 1.46, 9.49], "O9": [2.95, 0.9, 10.01], "O12": [9.0, 4.1, 5.69], "O14": [1.87, 7.55, 7.17], "O18": [1.22, 2.9, 5.03], "O19": [9.83, 8.56, 7.84], "O23": [6.01, 6.26, 6.21], "O29": [8.92, 8.04, 3.06], "O35": [10.84, 2.62, 7.36], "O38": [9.52, 7.04, 9.87], "O39": [0.25, 6.9, 0.96], "O44": [10.9, 8.85, 5.41], "O48": [8.96, 10.89, 8.95], "O50": [7.44, 6.38, 1.35], "O54": [0.38, 3.94, 9.55], "O55": [10.12, 5.56, 7.74], "O56": [1.87, 4.34, 7.25], "O58": [10.9, 6.15, 3.74], "O59": [3.11, 3.35, 9.4], "O65": [8.6, 6.94, 6.05], "O69": [3.49, 6.02, 5.77], "Ti76": [9.32, 1.48, 7.83], "Ti77": [9.8, 7.46, 4.8], "Ti88": [2.68, 5.91, 7.46], "Ti97": [1.63, 10.57, 10.26], "Ti99": [10.81, 4.46, 6.41], "Ti100": [9.6, 9.38, 9.56], "Ti102": [1.44, 2.72, 8.61], "Ti106": [10.09, 10.64, 4.99], "C108": [0.38, 5.6, 4.72]}}, {"charge": "0", "unpaired_electrons": 0, "carriers": "on or beside the defect", "lowest_of_the_charges_tried_at_fermi_levels": "above 3.41 eV and below 3.51 eV", "formation_energy_in_r2scan_ev": 6.36, "bonds_of_the_added_C": "O at 1.39, Ti at 2.04, Ti at 2.11, Ti at 2.21 Å", "new_bonds_between_anions": ["O55–C108 at 1.39 Å"], "other_minima": [{"uncorrected_energy_over_this_in_hse06_ev": 0.18, "unpaired_electrons": 0}, {"uncorrected_energy_over_this_in_hse06_ev": 0.28, "unpaired_electrons": 0}], "unpaired_electrons_tried_in_either_method": [0, 2], "starts": {"HSE06": 4, "r²SCAN": 31}, "largest_force_ev_per_angstrom": 0.024, "relaxed_positions_of_atoms_that_moved_over_0.15_angstrom": {"O1": [4.29, 4.73, 0.71], "O4": [8.36, 1.69, 6.48], "O5": [0.49, 1.62, 9.35], "O7": [5.14, 7.72, 10.17], "O9": [3.2, 1.11, 10.18], "O10": [9.73, 1.93, 1.29], "O12": [9.12, 4.11, 5.55], "O13": [9.72, 1.46, 4.16], "O14": [2.38, 8.03, 7.55], "O18": [1.35, 2.96, 4.76], "O19": [9.71, 8.82, 7.92], "O20": [4.86, 10.9, 8.29], "O21": [1.85, 1.8, 2.35], "O23": [5.95, 6.14, 6.01], "O24": [5.46, 10.67, 5.69], "O25": [3.55, 8.77, 4.84], "O26": [8.5, 3.39, 3.11], "O27": [1.3, 10.94, 0.91], "O28": [8.75, 3.06, 8.91], "O29": [8.85, 7.94, 3.17], "O30": [2.72, 4.66, 2.96], "O33": [10.61, 10.2, 3.21], "O35": [10.92, 2.72, 7.13], "O36": [5.11, 2.44, 7.01], "O37": [9.69, 9.44, 0.71], "O38": [9.64, 6.94, 9.72], "O39": [0.23, 6.83, 1.11], "O41": [6.71, 1.09, 0.74], "O42": [2.96, 9.35, 10.44], "O43": [2.63, 1.75, 7.61], "O44": [11.14, 9.0, 5.6], "O45": [5.74, 2.81, 9.63], "O46": [7.26, 4.98, 7.57], "O48": [8.98, 11.18, 9.13], "O51": [4.27, 1.95, 1.66], "O52": [4.83, 10.33, 0.77], "O53": [2.58, 10.36, 6.82], "O54": [0.35, 4.05, 9.49], "O55": [10.23, 5.54, 7.54], "O56": [1.95, 4.36, 7.01], "O57": [7.22, 10.15, 2.76], "O58": [10.95, 5.68, 4.3], "O59": [3.11, 3.51, 9.33], "O60": [7.56, 5.72, 3.69], "O61": [1.14, 7.75, 3.21], "O62": [10.81, 11.19, 6.86], "O63": [1.61, 10.98, 4.53], "O65": [8.69, 6.83, 5.92], "O66": [0.78, 9.75, 9.01], "O67": [3.06, 7.06, 1.57], "O68": [7.33, 7.53, 8.47], "O69": [3.31, 6.27, 5.67], "O70": [7.66, 9.18, 10.45], "O71": [3.05, 9.82, 2.37], "Ti72": [6.63, 10.11, 1.06], "Ti76": [9.42, 1.63, 7.82], "Ti77": [10.37, 7.22, 5.08], "Ti78": [0.14, 0.98, 2.27], "Ti79": [3.11, 0.61, 1.19], "Ti80": [6.85, 7.41, 10.58], "Ti82": [10.18, 8.62, 2.19], "Ti83": [9.71, 3.16, 10.64], "Ti84": [5.87, 6.49, 7.89], "Ti85": [2.74, 2.83, 3.65], "Ti86": [4.39, 9.83, 6.88], "Ti88": [2.51, 6.2, 7.32], "Ti89": [1.7, 6.11, 2.16], "Ti91": [3.89, 8.56, 0.68], "Ti92": [1.07, 9.14, 7.24], "Ti94": [2.15, 9.31, 3.85], "Ti95": [5.79, 2.57, 0.78], "Ti96": [9.1, 7.08, 7.92], "Ti97": [1.81, 10.98, 9.97], "Ti99": [10.94, 4.58, 5.93], "Ti100": [9.44, 9.6, 9.67], "Ti101": [10.98, 5.98, 10.63], "Ti102": [1.51, 3.15, 8.33], "Ti103": [5.28, 2.23, 5.2], "Ti104": [4.34, 1.81, 8.5], "Ti106": [10.16, 10.67, 5.15], "C108": [0.42, 6.26, 6.62]}}, {"charge": "−1", "unpaired_electrons": 1, "carriers": "some trapped elsewhere in the film", "formation_energy_in_r2scan_ev": 9.26, "correction_included_in_hse06_ev": 0.0, "bonds_of_the_added_C": "O at 1.38, Ti at 2.03, Ti at 2.10, Ti at 2.22 Å", "new_bonds_between_anions": ["O55–C108 at 1.38 Å"], "atoms_with_most_spin": [{"atom": "Ti87", "spin": 0.85, "from_the_added_atom_angstrom": 5.2, "bonds": "O at 1.97, O at 2.04, O at 2.06, O at 2.08, O at 2.16, O at 2.20, O at 2.21 Å"}], "other_minima": [{"uncorrected_energy_over_this_in_hse06_ev": 0.66, "unpaired_electrons": 1, "carriers": "on or beside the defect"}], "unpaired_electrons_tried_in_either_method": [1], "starts": {"HSE06": 3, "r²SCAN": 21}, "largest_force_ev_per_angstrom": 0.034, "relaxed_positions_of_atoms_that_moved_over_0.15_angstrom": {"O1": [4.32, 4.68, 0.71], "O2": [4.51, 3.58, 4.04], "O4": [8.37, 1.7, 6.48], "O5": [0.47, 1.6, 9.35], "O7": [5.15, 7.73, 10.16], "O9": [3.23, 1.13, 10.22], "O10": [9.7, 1.89, 1.28], "O12": [9.15, 4.11, 5.52], "O13": [9.74, 1.45, 4.15], "O14": [2.35, 7.97, 7.58], "O18": [1.42, 2.99, 4.73], "O19": [9.74, 8.77, 7.95], "O20": [4.9, 10.92, 8.34], "O21": [1.83, 1.78, 2.33], "O23": [5.98, 6.14, 6.02], "O24": [5.5, 10.61, 5.73], "O25": [3.57, 8.72, 4.78], "O26": [8.5, 3.36, 3.1], "O27": [1.3, 10.93, 0.87], "O28": [8.74, 3.03, 8.93], "O29": [8.83, 7.94, 3.14], "O30": [2.74, 4.66, 2.93], "O33": [10.58, 10.18, 3.17], "O35": [10.89, 2.76, 7.15], "O37": [9.7, 9.41, 0.68], "O38": [9.61, 6.85, 9.72], "O39": [0.23, 6.81, 1.09], "O41": [6.66, 1.12, 0.73], "O42": [2.99, 9.35, 10.4], "O43": [2.61, 1.7, 7.71], "O44": [11.16, 8.96, 5.6], "O46": [7.33, 5.01, 7.59], "O47": [3.52, 1.58, 4.85], "O48": [8.99, 11.17, 9.12], "O51": [4.25, 1.97, 1.72], "O52": [4.83, 10.34, 0.79], "O54": [0.35, 4.01, 9.51], "O55": [10.25, 5.5, 7.53], "O56": [1.99, 4.32, 7.0], "O57": [7.21, 10.18, 2.75], "O58": [10.97, 5.67, 4.28], "O59": [3.12, 3.51, 9.34], "O60": [7.58, 5.71, 3.68], "O61": [1.13, 7.72, 3.19], "O62": [10.79, 11.14, 6.88], "O63": [1.61, 10.9, 4.47], "O65": [8.72, 6.83, 5.91], "O66": [0.79, 9.75, 9.01], "O67": [3.07, 7.04, 1.54], "O69": [3.33, 6.25, 5.67], "O70": [7.67, 9.19, 10.45], "O71": [3.03, 9.78, 2.32], "Ti72": [6.63, 10.13, 1.06], "Ti76": [9.45, 1.63, 7.8], "Ti77": [10.4, 7.2, 5.08], "Ti78": [0.13, 0.94, 2.25], "Ti79": [3.1, 0.61, 1.21], "Ti80": [6.86, 7.42, 10.57], "Ti82": [10.17, 8.59, 2.17], "Ti83": [9.7, 3.14, 10.64], "Ti84": [5.89, 6.49, 7.89], "Ti85": [2.79, 2.81, 3.61], "Ti88": [2.53, 6.15, 7.32], "Ti89": [1.71, 6.09, 2.15], "Ti91": [3.89, 8.57, 0.67], "Ti92": [1.1, 9.12, 7.25], "Ti94": [2.15, 9.26, 3.83], "Ti96": [9.1, 7.03, 7.92], "Ti97": [1.84, 11.0, 9.94], "Ti99": [10.98, 4.55, 5.92], "Ti100": [9.44, 9.6, 9.65], "Ti101": [10.98, 5.94, 10.62], "Ti102": [1.5, 3.1, 8.31], "Ti104": [4.32, 1.83, 8.5], "Ti106": [10.2, 10.67, 5.16], "C108": [0.43, 6.22, 6.61]}}, {"charge": "−2", "unpaired_electrons": 0, "lowest_of_the_charges_tried_at_fermi_levels": "above 3.51 eV", "formation_energy_in_r2scan_ev": 11.79, "correction_included_in_hse06_ev": 0.12, "bonds_of_the_added_C": "Ti at 1.90, Ti at 1.95, Ti at 2.01, Ti at 2.22 Å", "other_minima": [{"uncorrected_energy_over_this_in_hse06_ev": 1.2, "unpaired_electrons": 0, "carriers": "some trapped elsewhere in the film"}, {"uncorrected_energy_over_this_in_hse06_ev": 1.3, "unpaired_electrons": 0, "carriers": "some trapped elsewhere in the film"}], "unpaired_electrons_tried_in_either_method": [0, 2], "starts": {"HSE06": 3, "r²SCAN": 15}, "largest_force_ev_per_angstrom": 0.037, "relaxed_positions_of_atoms_that_moved_over_0.15_angstrom": {"O1": [4.32, 4.7, 0.69], "O3": [6.72, 5.54, 9.76], "O5": [0.36, 1.31, 9.71], "O6": [7.63, 3.54, 0.29], "O14": [2.33, 7.87, 7.51], "O17": [1.72, 5.03, 0.74], "O19": [9.93, 8.56, 7.8], "O28": [8.75, 2.61, 9.14], "O38": [9.79, 7.09, 9.8], "O39": [0.21, 6.89, 1.03], "O40": [6.6, 3.64, 5.12], "O41": [6.84, 1.07, 0.59], "O46": [6.89, 4.75, 7.48], "O51": [4.28, 1.84, 1.22], "O55": [9.35, 4.92, 8.25], "O58": [10.98, 6.22, 3.81], "O65": [8.64, 6.78, 6.04], "O67": [3.29, 7.05, 1.52], "O68": [7.46, 7.41, 8.5], "O69": [3.4, 6.03, 5.82], "O70": [8.01, 8.99, 10.66], "Ti72": [6.72, 10.11, 0.92], "Ti77": [10.31, 7.07, 5.22], "Ti84": [5.88, 6.45, 7.98], "Ti88": [2.3, 5.96, 7.36], "Ti89": [1.65, 6.27, 2.16], "Ti93": [7.4, 4.0, 9.02], "Ti95": [5.91, 2.58, 0.63], "Ti96": [9.26, 6.74, 7.95], "Ti101": [11.0, 5.87, 10.73], "C108": [0.48, 6.05, 6.51]}}]}